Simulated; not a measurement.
{"formula": "MgIrGa5", "space_group": "P4/mmm", "property": "optical response and colour of a metal", "method": {"name": "r²SCAN", "program": "dft", "known_error": "In our tests on 21 metals, its reflectance near 633 nm missed the measured one by 4 percentage points in the median, but by 19 to 28 in copper, TiN and AuAl₂, and in an earlier test by 38 in VN."}, "notes": ["The spectrum is that of independent particles, without local fields or spin–orbit coupling. The free electrons' damping isn't calculated, but taken as 0.1 eV. The transitions between bands are smeared by 0.1 eV, and their lifetimes, which would smooth peaks and dips, are left out.", "A reflectance is a flat surface's at normal incidence, and the colour is that of its mirror reflection in daylight. They and ε are means over polarisations. The film is free-standing and has that mean ε, and the sunlight is AM1.5G. The sphere is far smaller than the wavelength, and a value for a range is a mean over photon energy. The dip is the lowest clear local minimum from 390 to 750 nm, and its place is only rough.", "The lowest plasmon is taken as the first energy at which ε₁ rises through zero with an ε₂ under 2, or under 5 if that zero is sharp. The strongest peak of energy loss can lie far higher. Over 8 eV ε₁ often grazes zero, so the plasmon can be many eV wide, and another zero could have counted. Its energy hasn't been tested against measurement."], "caution": "The crystal's structure or ground state is in some doubt; see the notes after the results.", "structure": {"cell": {"a": 4.518, "c": 5.794}, "sites": [["Mg", "1a", 0, 0, 0], ["Ir", "1b", 0, 0, 0.5], ["Ga", "1c", 0.5, 0.5, 0], ["Ga", "4i", 0, 0.5, 0.2786]], "relaxed_in": "r²SCAN", "starting_structure": "a guess, made by putting other elements into a known structure and scaling its cell"}, "values": {"unscreened_plasma_energy_of_free_electrons_eV": 5.08, "least_unscreened_plasma_energy_over_polarisations_eV": 4.55, "polarisation_of_plasmon_and_onset": "across c", "lowest_plasmon_eV": 14.69, "interband_onset_eV": null, "reflectance_percent": {"450 nm": 59, "550 nm": 65, "633 nm": 62, "650 nm": 61}, "permittivity_at_633_nm": {"ε1": -0.82, "ε2": 34}, "dip_in_reflectance": {"wavelength_nm": 690, "reflectance_percent": 60}, "interband_ε2": {"0.5 eV": 49, "0.75 eV": 38, "1 eV": 39, "1.25 eV": 41, "1.5 eV": 41, "2 eV": 34, "3 eV": 17, "5 eV": 9.4}, "plasmonic_quality_−ε1/ε2_at_633_nm": 0.02, "colour_CIELAB": {"L*": 84, "a*": -3, "b*": 4, "C*": 5}, "sunlight_absorbed_by_an_opaque_piece_percent": 36, "daylight_through_a_10_nm_film_percent": 13, "width_of_hyperbolic_range_eV": 0.0, "absorption_of_a_small_sphere_in_water_um2_per_um3": {"400 to 700 nm": 11, "700 to 1350 nm": 3.6}, "mean_interband_ε2_from_800_to_2500_nm": 41}, "ground_state": {"method": "r²SCAN", "program": "dft", "energy_above_hull_meV_per_atom": 68, "magnetic_order": "none"}, "notes_on_the_results": {"notes": ["The free electrons' plasma energy is 5.08 eV (5.3 across c and 4.5 along c). The plasmon is given for light polarised across c, where the crystal conducts best. That polarisation's ε₁ first rises through zero at 0.92 eV, but with an ε₂ of 40 that is too damped to count as a plasmon. The lowest zero that is sharp, or has little loss, is the plasmon at 14.69 eV.", "For light polarised across c, the ε₂ of the transitions between bands is already over 1 at 0.3 eV, the lowest energy that is looked at, so no onset is given. A clear window, in which it stays under 1 just above the plasmon, is looked for only where the plasmon lies under 5 eV.", "At 633 nm, depending on the polarisation, it reflects 61% across c and 65% along c, a contrast of 4 points.", "The absorption of a small sphere of it in water has no strong, clear peak between 0.5 and 5 eV, but rises to 49 μm² per μm³ by 5 eV. The sphere's plasmon needs ε₁ near −3.5 and a small ε₂.", "From 1.21 eV to 1.94 eV, ε₁ is negative for one polarisation and positive for another, and that is the widest of several such stretches. But to count as hyperbolic it has to be larger in size than ε₂ in both, and no such range is 0.05 eV wide. Within that stretch it comes nearest at 1.52 eV, where ε is −6.1 + 41i across c and 6.2 + 41i along c.", "The remaining notes are on the crystal's structure and ground state.", "The crystal's relaxation moved far from the starting structure."]}, "run_times": {"this_property": ["r²SCAN single point with independent-particle optics (7 atoms, 490 k-points, 245-point k-mesh for the optics, 89 bands, k·p interpolation between the k-points): 32 s on 4 vCPUs (AMD EPYC)."]}}